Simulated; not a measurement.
{"formula": "LiICl4", "space_group": "P2_1/c", "property": "relaxed structure and formation energy", "method": {"name": "r²SCAN+rVV10", "program": "dft", "known_error": "On layered crystals in our tests, it missed measured formation enthalpies by 0.08 eV per atom and volumes by 1.9% on average. Its competing phases and elements may have used any of our builds. Put on one zero, their energies agreed within 0.13 meV per atom in nine of ten, but about one magnetic run in fifty ended in another state."}, "notes": ["The values with spin–orbit coupling rest on a further run, with no atom moved. All the others leave it out.", "The hull is built from a list of measured and predicted phases of these elements, in the same method. Most of those were relaxed by a learned potential and then loosely by DFT, which in a few left the potential's cell as it was.", "A label such as Cl1 counts that element's sites, in the structure's order.", "The formation energy is relative to bcc Li, solid I₂ and Cl₂ molecules.", "The gap of a halide in r²SCAN+rVV10 is typically 25 to 35% too narrow, by our tests."], "caution": "Some of these results are doubtful; see the notes after them.", "structure": {"cell": {"a": 6.989, "b": 4.024, "c": 11.311, "beta": 107.21}, "sites": [["Li", "2a", 0, 0, 0], ["I", "2d", 0.5, 0, 0.5], ["Cl", "4e", 0.1708, 0.2779, 0.8637], ["Cl", "4e", 0.3108, 0.7522, 0.1364]], "relaxed_in": "r²SCAN+rVV10", "before_relaxation": {"source": "a calculated one from the Alexandria database", "space_group": "P2_1/c", "cell": {"a": 6.889, "b": 4.548, "c": 13.14, "beta": 111.96}, "sites": [["Li", "2a", 0, 0, 0], ["I", "2d", 0.5, 0, 0.5], ["Cl", "4e", 0.1928, 0.1926, 0.8785], ["Cl", "4e", 0.2811, 0.6598, 0.1083]]}}, "values": {"formation_energy_eV_per_atom": -0.911, "energy_above_hull_meV_per_atom": 34, "cohesive_energy_eV_per_atom": 2.3, "band_gap_eV": 2.36, "gap_is_direct": false, "least_direct_gap_eV": 2.47, "density_g_per_cm3": 3.01, "volume_Å3_per_atom": 25.32, "magnetic_order": "none", "formation_energy_with_spin_orbit_eV_per_atom": -0.913, "band_gap_with_spin_orbit_eV": 2.35, "least_direct_gap_with_spin_orbit_eV": 2.46, "dimensions_of_bonding": 2, "is_polar": false, "nearest_neighbours_Å": {"Li–Cl": 2.47, "I–Cl": 2.52}, "neighbours": {"Li": "4 Cl (2 at 2.47 and 2 at 2.48 Å) [LiCl₄ square, angles 86 to 94°]", "I": "4 Cl at 2.52 Å [ICl₄ square]", "Cl1": "1 Li at 2.48 Å and 1 I at 2.52 Å", "Cl2": "1 Li at 2.47 Å and 1 I at 2.52 Å"}, "lowest_mixture_of_other_formulas": [{"formula": "ICl3", "space_group": "P-1", "share_of_atoms": 0.667, "formation_energy_eV_per_atom": -0.355, "structure_is_from": "the Materials Project"}, {"formula": "LiCl", "space_group": "Fm-3m", "share_of_atoms": 0.333, "formation_energy_eV_per_atom": -2.126, "structure_is_from": "the Materials Project"}], "energy_above_that_mixture_meV_per_atom": 34}, "notes_on_the_results": {"notes": ["DFT reaches this structure both by itself and after a learned potential has taken the relaxation's first steps. No distortion of lower symmetry was looked for, except any that an order of spins or orbitals brings, so the crystal may be unstable against one.", "The crystal's relaxation moved far from the starting structure.", "Through its 4 Cl, Li shares corners with 4 I. Through its 4 Cl, I shares corners with 4 Li.", "The strongest bonds, judged by their lengths, form layers, and the shortest contact between those is Cl–Cl at 3.55 Å.", "Another structure of this formula, one built by analogy with a form of KICl₄, in space group P2_1/c too but with its atoms arranged differently, lies 17 meV per atom below the crystal. That structure has a formation energy of −0.928 eV per atom and 26.3 Å³ per atom, and is listed with 24 atoms in its primitive cell. On its own mesh of k-points, that structure's gap is 2.5 eV in r²SCAN+rVV10.", "No moments survive from a start with parallel spins.", "The band gap is indirect, from a point near k = (0.48, 0.19, −0.02) to a point near k = (0, 0.15, 0). The least direct gap lies at a point near k = (0, 0.17, 0). Here k is in the reciprocal axes of the conventional cell."]}, "run_times": {"relaxation_and_ground_state": ["The learned potential PET-MAD, first guess at the structure, which DFT may not use (12 atoms): 19 s on 4 vCPUs (Intel Xeon).", "r²SCAN+rVV10 single point, 3 runs (12 atoms): from 8 s (18 k-points) to 24 s (30 k-points, spin-polarised) on 4 vCPUs (Intel Xeon), summing to 56 s.", "r²SCAN+rVV10 relaxation, 3 runs (12 atoms): from 8 s (120 k-points, 2 steps) to 11 s (18 k-points, 8 steps) on 16 vCPUs (Intel Xeon), summing to 30 s.", "r²SCAN+rVV10 relaxation (12 atoms, 18 k-points, 4 steps): 16 s on 4 vCPUs (Intel Xeon).", "r²SCAN+rVV10 single point with band energies, 2 runs (12 atoms, 36 k-points): 7 s (bands at 44 k-points) and 12 s (bands at 94 k-points) on 16 vCPUs (Intel Xeon).", "r²SCAN+rVV10+SOC single point with band energies (12 atoms, 18 k-points, bands at 15 k-points): 14 s on 16 vCPUs (Intel Xeon).", "Together these used 23 vCPU-minutes."]}}